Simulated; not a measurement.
{"reaction": "[VO(H₂O)₅]²⁺ + F⁻ ⇌ [VOF(H₂O)₄]⁺ + H₂O", "what": "Binding of F⁻, to give V(IV) with 1 × fluoride, at a net charge of +1", "ligand": {"name": "fluoride", "as_a_neutral_molecule": "HF", "SMILES_without_its_movable_protons,_and_with_its_donors_numbered": "[F-:1]"}, "about": "An equilibrium in water at 25 °C and infinite dilution, of the sort that decides what wet etches, cleans and polishes dissolve and keep in solution. A complex here has one central atom, and is given in its lowest form found, with whatever number of bound waters that has. Ions and ligands are crossed to fill series, so many of these species would really precipitate, polymerise or react further, or form too slowly to be seen, and none of that is considered.", "series": ["Binding of F⁻, to give M(IV) with 1 × fluoride, at a net charge of +1", "Binding of L, with a charge of −1, to give V(IV) with 1 × L, at a net charge of +1", "Binding of F⁻, to give V(IV) with n × fluoride, at a net charge of +2 − n"], "method": {"solvent": "There are two models of the water, both inside a continuum. The fuller one gives each solute 12 explicit outer waters, beyond any that are bound to its centre. The other has no outer waters. The continuum has no hydrogen bonds, and hydrates small or highly charged ions too weakly, so without outer waters a reaction that neutralises charge is often too favourable by many powers of ten.", "structures": "The learned potential OrbMol-v2, with a cheap continuum and corrections from DFT, searched the number of bound waters, the donors, the protons' places, the shape and the conformation. The lowest forms were then relaxed in B3LYP-D4 by PySCF, in C-PCM water with SMD's radii, with def2-SVP on H to F, def2-TZVP on heavier atoms (less the main groups' f functions), and diffuse functions on N, chalcogens and halogens. They were ranked by their free energy in ωB97M-V, the main method, less 8 kJ/mol for each bound water, which is our estimate of its gain from outer waters. The lowest was given outer waters, as were any close second and any likely form with one or two more bound waters, which may last only among outer ones. The lowest of those was then taken, by that method and the potential's vibrations, or by DFT's own where those were in doubt. It's used in every method. The model with no outer waters uses the form from which that cluster was begun, which needn't be its own lowest. Except under its clusters, a species is described below as it is with no outer waters.", "outer_waters": "The learned potential searched about 250 arrangements of the outer waters on that form, and B3LYP-D4 relaxed the whole of the likeliest cluster in which the solute keeps its protons and ligands. Its vibrations are from one-sided differences of DFT's forces, less the potential's estimate of their anharmonic error. A solute X has the chemical potential of X(H₂O)₁₂, less that of (H₂O)₁₂ at a twelfth of the liquid's concentration. One minimum so stands for the liquid's many arrangements. Bound waters may come off as it relaxes, which leaves more than 12 outer ones, and those further ones are subtracted at water's own chemical potential. The solute's conformation isn't searched again among the waters, so it may keep an inner hydrogen bond that they would really open. A free ligand, or an ion with only water's ligands, usually has the mean of two or three independent searches. Any CCSD(T) value with outer waters is ωB97M-V's, plus what CCSD(T) changes in the reaction without them, in which each proton is for this counted as H₃O⁺ less H₂O. There is none if a species has another form among the waters.", "free_energies": "All methods share the terms for nuclear motion: a rigid rotor with B3LYP-D4's unscaled harmonic vibrations, from differences of its forces, with Grimme's free-rotor entropy for modes under about 100 cm⁻¹. Small imaginary wavenumbers, which waters' nearly free turns often give, count as real. The terms include the spin's multiplicity and the symmetry number, which for a complex and its clusters is that of its donors on the nearest ideal polyhedron, halved if it's chiral and its ligand isn't. A linear complex has the whole molecule's, if that is larger. Other forms, conformers and orbital degeneracy aren't counted. Solutes are at 1 mol/L, and water is the pure liquid.", "energies": "Final energies are single points by PySCF, in the def2-TZVPD basis with density fitting, in SMD's continuum of water at 25 °C, with SMD18's radii for Br and I and at least 2 Å for each metal. Elements past Kr have def2's scalar-relativistic core potentials, and there is no other relativity, no spin–orbit coupling and no counterpoise correction. The second continuum is C-PCM, with 1.2 times the van der Waals radii (1.32 Å for H, and at least 2.4 Å for metals) and no surface tensions. The values in a vacuum are on the same structures. There most ions with two or more negative charges don't bind their last electrons, which only the basis holds in. Open shells are unrestricted. Several fillings of the centre's open shell were tried where its levels lie close.", "water": "With outer waters, a water molecule's chemical potential is the step from (H₂O)₁₂ to (H₂O)₁₃, by the means of about 16 searches of each. Without them, it's that of one molecule in the continuum, at 55.34 mol/L.", "properties": "Charges, spins and Wiberg's bond orders are of ωB97M-V's orbitals in SMD, in intrinsic atomic orbitals that are built on the free atoms' Hartree–Fock orbitals. The frontier levels are that calculation's too, where the lowest empty one is often a diffuse state, and the dipole is about the centre of mass.", "tests": "Of 464 species that were searched again with twice the starts, 13 came out over 14 kJ/mol lower with outer waters, which is 2.5 powers of ten in a constant, and 13 as much higher. The largest fall was 25 kJ/mol. Of 925 searches of outer waters on ions that had several, 1 ended over 25 kJ/mol above their middle one, or the lower of two. Such a stray is left out, but wouldn't be noticed in a complex with a ligand, which nearly always has only one. In 189 reactions with no outer waters, ωB97M-V/def2-QZVPPD was 2.9 kJ/mol from the main method on average (4.2% of their free energies' mean size). In 189 reactions with no outer waters, ωB97M-V by Psi4 was 0.9 kJ/mol from the main method on average (1.3% of their free energies' mean size).", "runs": "The runs below include those on rival forms, whose warnings needn't apply to the forms that are used."}, "doubts": ["Some of these results are doubtful; see the notes after them."], "results": [{"model": "with 12 outer waters", "equation": "[VO(H₂O)₅]²⁺ + F⁻ ⇌ [VOF(H₂O)₄]⁺ + H₂O", "known_error": "Against 553 binding constants that were measured, or follow from measured constants, ωB97M-V's values with 12 outer waters were 2.5 powers of ten off on average (50% of their mean size), with a mean error of +1.8. The other methods' average misses were: PBE0-D3(BJ) 3.3, r²SCAN-D4 2.9, CCSD(T) 2.5 (on 131). Between like-charged cases that differ only in the ion or the ligand, the 2741 changes were off by 67% of their measured mean size, and 92% of the 1754 of a power of ten or more had the right sign. Within one oxidation state, the 2708 changes were off by 67% of their measured mean size, and 92% of the 1736 of a power of ten or more had the right sign. The check of ωB97M-V, whose marks were 2 powers of ten, 50% and 85%, was missed. For the 270 with a ligand that we class, like this one, as binding by one donor, the mean error was +0.3, with a standard deviation of 1.9. For the 137 with this case's charges, the mean error was +1.3, with a standard deviation of 2.0. For the 6 with this ion, the mean error was +0.5, with a standard deviation of 1.4. For the 44 with this ligand, the mean error was +0.1, with a standard deviation of 1.5.", "scatter": "Independent searches of one solute's outer waters scatter by about 6 kJ/mol, which here is a standard deviation of about 1.3 in the value.", "log₁₀ K of binding": {"ωB97M-V": 5.3, "PBE0-D3(BJ)": 5.2, "r²SCAN-D4": 5.5}, "agreement": "The 3 methods agree in sign, and span 0.3, or 6% of ωB97M-V's value. They share the structures and the model of the water, whose errors aren't in that spread."}, {"model": "with no outer waters", "equation": "[VO(H₂O)₅]²⁺ + F⁻ ⇌ [VOF(H₂O)₄]⁺ + H₂O", "known_error": "Against 553 binding constants that were measured, or follow from measured constants, ωB97M-V's values with no outer waters were 9.3 powers of ten off on average (185% of their mean size), with a mean error of +9.3. The other methods' average misses were: PBE0-D3(BJ) 10.0, r²SCAN-D4 10.1, LC-ωPBE-D3(BJ) 10.4, CCSD(T) 9.1 (on 188). Between like-charged cases that differ only in the ion or the ligand, the 2741 changes were off by 121% of their measured mean size, and 93% of the 1754 of a power of ten or more had the right sign. Within one oxidation state, the 2708 changes were off by 120% of their measured mean size, and 93% of the 1736 of a power of ten or more had the right sign. The check of ωB97M-V, whose marks were 2 powers of ten, 50% and 85%, was missed. For the 270 with a ligand that we class, like this one, as binding by one donor, the mean error was +6.9, with a standard deviation of 5.1. For the 137 with this case's charges, the mean error was +7.7, with a standard deviation of 4.2. For the 6 with this ion, the mean error was +13.8, with a standard deviation of 3.5. For the 44 with this ligand, the mean error was +14.4, with a standard deviation of 3.7.", "log₁₀ K of binding": {"ωB97M-V": 22.0, "PBE0-D3(BJ)": 22.3, "r²SCAN-D4": 23.9, "LC-ωPBE-D3(BJ)": 21.0}, "agreement": "The 4 methods agree in sign, and span 2.9, or 13% of ωB97M-V's value. They share the structures and the model of the water, whose errors aren't in that spread.", "in_another_continuum": {"ωB97M-V in C-PCM": 26.1}}], "free_energy's_parts_kJ_per_mol": {"ωB97M-V energy in a vacuum": -1057.1, "ωB97M-V SMD solvation": 937.7, "B3LYP-D4 nuclear motion, with spin and symmetry": -6.4, "total with no outer waters": -125.8, "ωB97M-V change to the model with outer waters": 95.6, "total with 12 outer waters": -30.2}, "species": [{"species": "[VO(H₂O)₅]²⁺", "spin": "doublet", "spins_tried": ["doublet"], "ωB97M-V_⟨S²⟩": 0.769, "coordination_number": 6, "shape": "octahedral", "opposite_each_other": ["H₂O and H₂O", "H₂O and H₂O", "H₂O and O"], "bonds_to_the_centre": [{"donor": "O", "B3LYP-D4_lengths_Å": [1.573], "ωB97M-V_bond_orders": [2.19]}, {"donor": "H₂O", "B3LYP-D4_lengths_Å": [2.045, 2.05, 2.056, 2.06, 2.234], "ωB97M-V_bond_orders": [0.35, 0.34, 0.34, 0.34, 0.18]}], "ωB97M-V_charges_e": {"V": 1.46, "H₂O, on average": 0.19, "O": -0.43}, "ωB97M-V_spin_on_the_centre": 1.16, "most_positive_proton": {"on": "O", "ωB97M-V_charge_e": 0.454, "B3LYP-D4_bond_length_Å": 0.973}, "ωB97M-V_levels_eV": {"highest filled": -10.952, "lowest empty": -0.241}, "ωB97M-V_dipole_D": 12.25, "ωB97M-V_SMD_solvation_energy_kJ_per_mol": -1002.0, "B3LYP-D4_zero_point_energy_kJ_per_mol": 335.9, "symmetry_number": 4, "searched": {"relaxations by the learned potential": 396, "constitutions ranked by DFT": 13, "forms that DFT began to relax": 12}, "other_forms": [{"form": "[VO(H₂O)₄]²⁺", "spin": "doublet", "shape": "square pyramidal", "donors": {"H₂O": 4, "O": 1}, "free_energy_above_it_with_no_outer_waters_kJ_per_mol": {"ωB97M-V": 27.4, "PBE0-D3(BJ)": 23.2, "r²SCAN-D4": 28.2, "LC-ωPBE-D3(BJ)": 22.7}}], "its_clusters_with_outer_waters": [{"hydrogen_bonds_given_to_the_outer_waters": 10, "hydrogen_bonds_taken_from_them": 0, "ωB97M-V_charge_on_them_e": 0.78, "B3LYP-D4_bonds_to_the_centre_Å": {"O": [1.588], "H₂O": [2.02, 2.03, 2.058, 2.071, 2.228]}, "ωB97M-V_chemical_potential_less_that_with_no_outer_waters_kJ_per_mol": -55.7}, {"hydrogen_bonds_given_to_the_outer_waters": 9, "hydrogen_bonds_taken_from_them": 1, "ωB97M-V_charge_on_them_e": 0.7, "B3LYP-D4_bonds_to_the_centre_Å": {"O": [1.583], "H₂O": [2.028, 2.031, 2.039, 2.042, 2.388]}, "ωB97M-V_chemical_potential_less_that_with_no_outer_waters_kJ_per_mol": -37.8}, {"hydrogen_bonds_given_to_the_outer_waters": 10, "hydrogen_bonds_taken_from_them": 2, "ωB97M-V_charge_on_them_e": 0.74, "B3LYP-D4_bonds_to_the_centre_Å": {"O": [1.584], "H₂O": [2.012, 2.02, 2.05, 2.074, 2.325]}, "ωB97M-V_chemical_potential_less_that_with_no_outer_waters_kJ_per_mol": -48.5}]}, {"species": "F⁻", "spin": "singlet", "ωB97M-V_most_negative_donor's_charge_e": -1.0, "ωB97M-V_levels_eV": {"highest filled": -10.196, "lowest empty": 3.901}, "ωB97M-V_dipole_D": 0.0, "ωB97M-V_SMD_solvation_energy_kJ_per_mol": -358.7, "B3LYP-D4_zero_point_energy_kJ_per_mol": 0.0, "symmetry_number": 1, "its_clusters_with_outer_waters": [{"hydrogen_bonds_given_to_the_outer_waters": 0, "hydrogen_bonds_taken_from_them": 5, "ωB97M-V_charge_on_them_e": -0.36, "ωB97M-V_chemical_potential_less_that_with_no_outer_waters_kJ_per_mol": -73.5}, {"hydrogen_bonds_given_to_the_outer_waters": 0, "hydrogen_bonds_taken_from_them": 4, "ωB97M-V_charge_on_them_e": -0.35, "ωB97M-V_chemical_potential_less_that_with_no_outer_waters_kJ_per_mol": -68.4}, {"hydrogen_bonds_given_to_the_outer_waters": 0, "hydrogen_bonds_taken_from_them": 4, "ωB97M-V_charge_on_them_e": -0.33, "ωB97M-V_chemical_potential_less_that_with_no_outer_waters_kJ_per_mol": -70.5}]}, {"species": "[VOF(H₂O)₄]⁺", "spin": "doublet", "spins_tried": ["doublet"], "ωB97M-V_⟨S²⟩": 0.766, "coordination_number": 6, "shape": "distorted octahedral", "opposite_each_other": ["F and H₂O", "H₂O and H₂O", "H₂O and O"], "bonds_to_the_centre": [{"donor": "F", "B3LYP-D4_lengths_Å": [1.846], "ωB97M-V_bond_orders": [0.58]}, {"donor": "O", "B3LYP-D4_lengths_Å": [1.585], "ωB97M-V_bond_orders": [2.09]}, {"donor": "H₂O", "B3LYP-D4_lengths_Å": [2.065, 2.091, 2.11, 2.278], "ωB97M-V_bond_orders": [0.33, 0.31, 0.28, 0.16]}], "ωB97M-V_charges_e": {"V": 1.47, "F": -0.62, "H₂O, on average": 0.17, "O": -0.52}, "ωB97M-V_spin_on_the_centre": 1.11, "most_positive_proton": {"on": "O", "ωB97M-V_charge_e": 0.448, "B3LYP-D4_bond_length_Å": 0.972}, "ωB97M-V_levels_eV": {"highest filled": -10.184, "lowest empty": 0.2}, "ωB97M-V_dipole_D": 13.73, "ωB97M-V_SMD_solvation_energy_kJ_per_mol": -392.1, "B3LYP-D4_zero_point_energy_kJ_per_mol": 274.9, "symmetry_number": 1, "searched": {"relaxations by the learned potential": 396, "constitutions ranked by DFT": 20, "forms that DFT began to relax": 14}, "other_forms": [{"form": "[VOF(H₂O)₃]⁺", "spin": "doublet", "shape": "square pyramidal", "donors": {"F": 1, "O": 1, "H₂O": 3}, "free_energy_above_it_with_no_outer_waters_kJ_per_mol": {"ωB97M-V": 9.5, "PBE0-D3(BJ)": 4.7, "r²SCAN-D4": 10.3, "LC-ωPBE-D3(BJ)": 4.4}}], "B3LYP-D4_harmonic_wavenumbers_cm⁻¹": "37 85 123 131 135 138 168 175 193 198 219 245 257 267 344 365 383 395 447 452 492 546 571 671 674 688 1039 1575 1578 1584 1593 3727 3730 3738 3756 3802 3803 3810 3831", "B3LYP-D4_atoms_Å": "V 0.000 0.000 0.000; F 0.107 1.404 1.194; O -0.098 1.704 -1.509; O 2.027 0.259 -0.443; O -0.332 -0.970 -1.845; O 0.213 -1.337 0.824; O -2.054 0.175 0.131; H -0.329 -1.941 -1.802; H 2.512 -0.544 -0.697; H -0.655 1.608 -2.299; H -2.395 0.974 0.567; H -2.571 0.059 -0.684; H 2.199 0.913 -1.143; H 0.257 -0.733 -2.582; H -0.345 2.558 -1.119", "its_clusters_with_outer_waters": [{"hydrogen_bonds_given_to_the_outer_waters": 8, "hydrogen_bonds_taken_from_them": 3, "ωB97M-V_charge_on_them_e": 0.5, "B3LYP-D4_bonds_to_the_centre_Å": {"F": [1.89], "O": [1.591], "H₂O": [2.027, 2.058, 2.105, 2.31]}, "ωB97M-V_chemical_potential_less_that_with_no_outer_waters_kJ_per_mol": -31.6}], "the_first_cluster's_B3LYP-D4_atoms_Å": "V 0.000 0.000 0.000; F 0.265 1.341 1.305; O 0.487 1.664 -1.527; O 2.013 -0.235 -0.035; O -0.165 -1.017 -1.836; O -0.385 -1.292 0.845; O -1.915 0.713 -0.244; H 0.118 -1.973 -1.750; H 2.426 -0.762 -0.776; H -0.287 2.033 -2.018; H -2.071 1.704 -0.174; H -2.332 0.443 -1.093; H 2.596 0.562 0.136; H 0.423 -0.649 -2.554; H 1.005 2.442 -1.210; O 3.022 -1.636 -2.066; H 4.003 -1.682 -2.169; H 2.677 -1.063 -2.786; O 0.425 0.700 -5.970; H 0.521 1.634 -6.210; H -0.550 0.560 -5.861; O -0.119 3.954 1.219; H -0.141 4.394 2.082; H 0.015 2.991 1.397; O -1.708 2.566 -2.915; H -2.172 1.713 -3.031; H -1.556 2.906 -3.810; O 3.550 1.872 0.438; H 4.389 1.831 -0.046; H 3.065 2.643 0.059; O -2.365 3.321 -0.277; H -2.132 3.374 -1.225; H -1.603 3.706 0.214; O 0.980 -3.406 -1.629; H 0.836 -4.018 -2.367; H 1.837 -2.956 -1.825; O 1.541 0.130 -3.563; H 1.159 0.358 -4.449; H 1.373 0.902 -2.981; O 5.755 -1.807 -2.235; H 6.067 -2.336 -2.987; H 6.187 -0.946 -2.350; O -2.588 -0.176 -2.819; H -1.783 -0.699 -2.595; H -3.336 -0.791 -2.767; O 1.899 3.807 -0.567; H 2.102 4.582 -1.112; H 1.232 4.093 0.104; O -2.233 0.169 -5.600; H -2.395 0.064 -4.635; H -2.821 0.889 -5.875"}], "notes_on_the_results": {"doubts": ["[VO(H₂O)₅]²⁺: In a cluster with outer waters: It has an imaginary wavenumber of 115i cm⁻¹, which was counted as real, so it may not be a minimum."]}, "run_times": ["a search by a learned potential (OrbMol-v2, with a cheap continuum), with single points by B3LYP-D4 in C-PCM water in PySCF, 4 runs (3 to 20 atoms): 18 to 183 s each on 8 vCPUs (AMD EPYC, Intel Xeon).", "relaxation of the likeliest forms by B3LYP-D4 in C-PCM water, in PySCF, 6 runs (12 to 17 atoms): 150 to 625 s each on 8 vCPUs (AMD EPYC).", "a search by a learned potential (OrbMol-v2, with a cheap continuum), with single points and forces by B3LYP-D4 in C-PCM water in PySCF, 3 runs (15 to 17 atoms): 187 to 254 s each on 8 vCPUs (AMD EPYC).", "relaxation of the likeliest forms by B3LYP-D4 in C-PCM water, in PySCF (3 atoms): 17 s on 4 vCPUs (AMD EPYC).", "vibrations by B3LYP-D4 in C-PCM water, in PySCF (3 atoms): 5 s on 4 vCPUs (AMD EPYC).", "def2-TZVPD single points in PySCF, in four functionals in SMD water, and in ωB97M-V also in C-PCM and a vacuum, 10 runs (1 to 17 atoms): 8 to 811 s each on 4 vCPUs (AMD EPYC).", "vibrations by B3LYP-D4 in C-PCM water, in PySCF, 5 runs (12 to 17 atoms): 148 to 310 s each on 16 vCPUs (AMD EPYC, Intel Xeon).", "a search of outer waters by a learned potential (OrbMol-v2, with a cheap continuum), 7 runs (37 to 53 atoms): 409 to 1,381 s each on 32 vCPUs (AMD EPYC).", "relaxation with outer waters by B3LYP-D4 in C-PCM water, in PySCF, 7 runs (37 to 53 atoms): 219 to 2,000 s each on 16 vCPUs (AMD EPYC, Intel Xeon).", "vibrations with outer waters by B3LYP-D4 in C-PCM water, in PySCF, 15 runs (37 to 53 atoms): 590 to 1,934 s each on 32 vCPUs (AMD EPYC, Intel Xeon).", "def2-TZVPD single points in PySCF, in three functionals in SMD water, 4 runs (51 to 53 atoms): 1,252 to 1,956 s each on 16 vCPUs (AMD EPYC, Intel Xeon).", "single point by B3LYP-D4 in C-PCM water, in PySCF (1 atoms): 10 s on 4 vCPUs (AMD EPYC).", "def2-TZVPD single points in PySCF, in three functionals in SMD water, 3 runs (37 atoms): 510 to 528 s each on 8 vCPUs (AMD EPYC)."]}